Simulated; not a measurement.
{"formula": "LaNi2", "space_group": "C2/m", "property": "Bader charges", "method": {"name": "r²SCAN, with Bader's analysis of the density", "program": "our DFT code", "known_error": "In our tests on over 100 crystals, our DFT code's and VASP's mean charges of an element differed by 0.01 e in the median, and by about 0.3 e at most, in perchlorates, where our DFT code's match a calculation with all the electrons."}, "notes": ["Sites are numbered by element in the order of the structure's list, and are given only where an element's atoms differ by 0.05 e or more.", "A Bader charge is not an oxidation state: in a salt it's usually smaller, and in an alloy it also counts how the atoms share the space.", "Our own script averages the atoms' charges, and gives any maximum of the density on a bond between two like atoms of a non-metal or metalloid to those atoms.", "Electrons between the atoms, as in an electride, count as an atom's unless the density has a maximum there."], "caution": "The crystal's structure or ground state is in some doubt; see the notes after the results.", "values": {"mean_charges_e": {"La": 1.29, "Ni": -0.65}, "charges_of_unlike_sites_e": {"Ni1": -0.58, "Ni2": -0.72}, "mean_basin_volumes_Å3": {"La": 22.1, "Ni": 16.7}}, "structure": {"cell": {"a": 10.26, "b": 4.055, "c": 5.597, "beta": 107.45}, "sites": [["La", "4i", 0.1034, 0, 0.3012], ["Ni", "4i", 0.2169, 0, 0.8929], ["Ni", "4i", 0.3936, 0, 0.2988]], "relaxed_in": "r²SCAN", "starting_structure": "a calculated one from the Alexandria database"}, "ground_state": {"method": "r²SCAN", "program": "our DFT code", "energy_above_hull_meV_per_atom": 38, "magnetic_order": "none"}, "notes_on_the_results": {"notes": ["The remaining notes are on the crystal's structure and ground state.", "Another structure of this formula, one from the Materials Project in space group Fd-3m, lies 14 meV per atom below the crystal."]}, "run_times": {"this_property": ["Our DFT code, r²SCAN single point with Bader charges (6 atoms, 784 k-points): 74 s on 4 vCPUs (Intel Xeon)."]}}